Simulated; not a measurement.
{"formula": "Zn2SnGeAs4", "space_group": "I-4", "property": "Seebeck coefficient against doping and temperature", "of": {"carriers": "electrons"}, "method": {"name": "Boltzmann equation at a constant relaxation time, on r²SCAN's bands with spin–orbit coupling", "program": "The DFT code and BoltzTraP2 26.3.1", "known_error": "In our tests on 18 doped crystals with gaps under 1 eV in r²SCAN, it missed 76 measured coefficients by 24 μV/K in the median, and nine in ten by under 100."}, "notes": ["BoltzTraP2 interpolated the bands from 218 k-points that symmetry leaves distinct, and misses further points near the edges by about 1 meV.", "The undoped values hang on the gap, and the coefficient above all on the assumption that electrons and holes have the same relaxation time. At 300 K they hold only for a perfect crystal, since a real one's defects can outnumber so few carriers.", "Each mass is that of one parabolic band with as many electrons and the same conductivity or Seebeck coefficient. Those are of the electrons alone, and count the undoped crystal's own among them.", "The values without an axis are for grains of all orientations side by side.", "While one sign of carrier conducts, the coefficient depends on how the relaxation time changes with energy, and not on its length. The second set of values has scattering in proportion to the density of states, which in doped crystals missed measurements by more, nearly always falling short, and sometimes had the wrong sign.", "Doping only moves the Fermi level in the static crystal's bands, which is crude at 10²¹ per cm³. Phonon drag and polarons are left out, and whether the crystal can be so doped or so heated isn't calculated."], "caution": "Some of these results are doubtful; see the notes after them.", "structure": {"cell": {"a": 5.768, "c": 11.494}, "sites": [["Zn", "2a", 0, 0, 0], ["Zn", "2c", 0, 0.5, 0.25], ["Sn", "2b", 0, 0, 0.5], ["Ge", "2d", 0, 0.5, 0.75], ["As", "8g", 0.236, 0.2392, 0.8698]], "relaxed_in": "r²SCAN", "starting_structure": "a calculated one from the Open Quantum Materials Database"}, "values": {"net_doping_per_cm3": [1e+18, 1e+19, 1e+20, 1e+21], "seebeck_coefficient_microvolt_per_K": {"300 K": [-106, -42, -63, null], "600 K": [-193, -111, -116, null], "900 K": [-213, -195, -162, null]}, "seebeck_coefficient_with_scattering_by_density_of_states_microvolt_per_K": {"300 K": [-51, 8, 12, null], "600 K": [-112, 1, 68, null], "900 K": [-147, -35, 62, null]}, "seebeck_coefficient_by_axis_microvolt_per_K": {"a": {"300 K": [-106, -43, -64, null], "600 K": [-194, -113, -118, null], "900 K": [-218, -198, -166, null]}, "c": {"300 K": [-105, -41, -61, null], "600 K": [-192, -107, -111, null], "900 K": [-204, -186, -154, null]}}, "conductivity_over_relaxation_time_1e18_per_ohm_m_s": {"300 K": [0.58, 3.3, 14, null], "600 K": [0.48, 2.9, 13, null], "900 K": [0.55, 2.3, 13, null]}, "conductivity_over_relaxation_time_by_axis_1e18_per_ohm_m_s": {"a": {"300 K": [0.59, 3.3, 14, null], "600 K": [0.49, 2.9, 14, null], "900 K": [0.56, 2.4, 13, null]}, "c": {"300 K": [0.56, 3.2, 12, null], "600 K": [0.47, 2.7, 12, null], "900 K": [0.53, 2.2, 11, null]}}, "undoped_seebeck_coefficient_microvolt_per_K": {"300 K": -502, "600 K": -241, "900 K": -164}, "undoped_seebeck_coefficient_with_scattering_by_density_of_states_microvolt_per_K": {"300 K": -591, "600 K": -274, "900 K": -180}, "undoped_seebeck_coefficient_by_axis_microvolt_per_K": {"a": {"300 K": -506, "600 K": -244, "900 K": -170}, "c": {"300 K": -494, "600 K": -235, "900 K": -152}}, "undoped_conductivity_over_relaxation_time_1e18_per_ohm_m_s": {"300 K": 0.00071, "600 K": 0.072, "900 K": 0.4}, "undoped_conductivity_over_relaxation_time_by_axis_1e18_per_ohm_m_s": {"a": {"300 K": 0.00072, "600 K": 0.073, "900 K": 0.4}, "c": {"300 K": 0.0007, "600 K": 0.071, "900 K": 0.38}}, "undoped_carriers_of_each_sign_per_cm3": {"300 K": 910000000000000.0, "600 K": 1.2e+17, "900 K": 1e+18}, "fermi_level_above_the_conduction_band_bottom_eV": {"300 K": [0.09, 0.3, 0.48, null], "600 K": [0.05, 0.25, 0.46, null], "900 K": [0.0, 0.18, 0.42, null]}, "conductivity_mass_in_electron_masses": {"300 K": [0.049, 0.086, 0.2, null], "600 K": [0.059, 0.099, 0.21, null], "900 K": [0.089, 0.12, 0.22, null]}, "seebeck_mass_in_electron_masses": {"300 K": [0.038, 0.066, 0.46, null], "600 K": [0.046, 0.095, 0.46, null], "900 K": [0.084, 0.14, 0.49, null]}, "highest_power_factor_over_relaxation_time_1e10_W_per_m_K2_s": {"300 K": 5.6, "600 K": 21, "900 K": 43}, "doping_at_that_power_factor_per_cm3": {"300 K": 1e+20, "600 K": 1e+20, "900 K": 2e+20}, "seebeck_coefficient_at_that_power_factor_microvolt_per_K": {"300 K": -59, "600 K": -108, "900 K": -143}, "with_a_coefficient_of_at_least_100_microvolt_per_K": {"highest_power_factor_over_relaxation_time_1e10_W_per_m_K2_s": {"300 K": 0.66}, "doping_at_that_power_factor_per_cm3": {"300 K": 6e+17}, "seebeck_coefficient_at_that_power_factor_microvolt_per_K": {"300 K": -137}}, "gap_of_these_bands_eV": 0.38}, "ground_state": {"method": "r²SCAN", "program": "dft", "energy_above_hull_meV_per_atom": 6, "magnetic_order": "none"}, "notes_on_the_results": {"notes": ["The undoped crystal's own electrons and holes change the coefficient by 10 μV/K or more up to 10¹⁸ per cm³ at 900 K, and the second set's often at heavier doping and lower temperature too. Those values hang on the gap, and on giving electrons and holes the same relaxation time. r²SCAN usually makes a gap too narrow. HSE06 gives these bands a gap of 0.82 eV.", "The bands have a gap of 0.38 eV, against a gap of 0.48 eV without spin–orbit coupling.", "Within 0.3 eV of their bottom, the conduction bands have minima at Γ (one valley).", "A null Seebeck coefficient at one doping is where the Fermi level would lie over 0.5 eV beyond the gap, which wasn't calculated.", "The highest power factor is sought among the dopings of 10¹⁷ to 10²¹ per cm³ that give the coefficient the carriers' own sign, and leave the Fermi level within 0.5 eV of the gap. At 300, 600 and 900 K it is still rising at one of those limits. At 300 K its coefficient is under 100 μV/K in size, so the carriers' own conduction of heat would leave a poor thermoelectric.", "The remaining notes are on the crystal's structure and ground state.", "In r²SCAN, a gap as narrow as this crystal's is often half the real one, or less."]}, "run_times": {"this_property": ["r²SCAN+SOC single point with band energies, 4 runs (8 atoms, 5×5×5 k-mesh): from 15 s (bands at 15 k-points) to 50 s (bands at 103 k-points) on 16 vCPUs (AMD EPYC), summing to 2.2 min.", "BoltzTraP2, band interpolation and Boltzmann transport (8 atoms, 14 bands, 218 irreducible k-points): 13 s on 4 vCPUs (Intel Xeon).", "BoltzTraP2, band interpolation and search for valleys (8 atoms, 14 bands, 218 irreducible k-points): 15 s on 4 vCPUs (Intel Xeon).", "Together these used 37 vCPU-minutes."]}}